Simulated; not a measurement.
{"formula": "CaZrSi2O7", "space_group": "C2", "property": "point defect", "of": {"defect": "La on Ca's site"}, "method": {"name": "r²SCAN supercell at one k-point, searched from several starting structures in PBEsol, corrected for its size, and set against HSE06's band edges", "program": "VASP 6.6.1, with our DFT code for the band edges and the permittivity, and pydefect 0.10.1 for the correction", "known_error": "Twenty donors' levels were 0.15 eV from measured ones on average, but the seven deeper than 0.1 eV were 0.4 off and the worst 1.4; formation energies were 0.5 eV off for Schottky and Frenkel pairs, nearly all in halides, and a like calculation of neutral oxygen vacancies was 0.8 eV off."}, "notes": ["Charges from +1 to −1 were calculated, in a supercell of 88 atoms whose images lie 10.5 Å apart. There, at one mean-value k-point, away from Γ, VASP relaxed ten defect structures with PBEsol, and then, with r²SCAN, the best at each charge that the defect held. A relaxation stops, often at its first step in the second functional, once it is predicted to gain under 4 meV more in the first or 8 meV in the second, and that gain is counted. One that runs out of steps may have up to 50 meV left. The size correction (after Kumagai and Oba) uses a static permittivity of 8.8 to 15.3 by axis.", "The remaining notes are on the crystal's structure and ground state.", "The gap in r²SCAN is typically 20 to 30% too narrow, by our tests."], "caution": "Some of these results are doubtful; see the notes after them.", "structure": {"cell": {"a": 6.855, "b": 8.675, "c": 4.69, "beta": 101.52}, "sites": [["Ca", "2a", 0, 0, 0], ["Zr", "2a", 0, 0.6084, 0], ["Si", "4c", 0.2132, 0.2858, 0.4186], ["O", "2b", 0, 0.2338, 0.5], ["O", "4c", 0.1247, 0.7929, 0.2802], ["O", "4c", 0.1909, 0.4469, 0.2366], ["O", "4c", 0.235, 0.6464, 0.7872]], "relaxed_in": "r²SCAN", "starting_structure": "a measured one from the Crystallography Open Database"}, "values": {"host_band_gap_eV": 6.59, "stable_charges": [1, 0], "further_charges_may_be_stable": true, "transition_levels": [{"charges": "+1/0", "above_valence_band_eV": 5.12, "below_conduction_band_eV": 1.47, "kind": "electron localised at the defect"}], "formation_energy_with_fermi_level_at_valence_band_top_eV": {"+1": -3.93, "0": 1.19}, "formation_energy_with_fermi_level_in_mid_gap_eV": -0.64, "growth_for_these_energies": {"favours_the_defect": "most", "chemical_potentials_from_elements_at_0_K_eV": {"La": -3.25, "Ca": -2.71}, "in_equilibrium_with": ["the phases into which the crystal would decompose, in its place", "elemental Si", "solid CaSiO₃ from the Materials Project", "solid La₂Si₂O₇ from the Materials Project", "solid CaLa₄Si₃O₁₃ from the Materials Project"]}, "unpaired_electrons": {"+1": 0, "0": 1}, "capture_of_a_carrier": {"charge_before": 0, "captures": "hole", "zero_phonon_line_eV": 5.12, "relaxation_energy_eV": 1.2, "mean_phonon_energy_meV": 81, "huang_rhys_factor": 14.9, "classical_barrier_to_nonradiative_capture_eV": 3.22, "emission_peak_if_radiative_eV": 3.93, "emission_width_at_300_K_eV": 0.76}}, "ground_state": {"method": "r²SCAN", "program": "our DFT code", "energy_above_hull_meV_per_atom": 9, "magnetic_order": "none"}, "notes_on_the_results": {"notes": ["Aligned by the mean electrostatic potential, HSE06's valence-band top lies 0.82 eV below r²SCAN's, and its conduction-band bottom 0.42 eV above r²SCAN's, whose gap is 5.36 eV with the supercell's settings. Unless it is said below, a deep level stays put while those edges move, so its depth changes by that edge's shift.", "At the level (+1/0) the electron is localised on a single Zr (one with 6 O neighbours). Its energy is taken from the orbital that it fills, in the distorted cell with that orbital empty, since r²SCAN would spread it out, and moves with the conduction-band bottom from r²SCAN to HSE06. It isn't known whether the defect can turn negative, since no starting structure put a second electron into the first one's distortion.", "At a charge of +1, it has 6 O at 2.33 to 2.60 Å, where Ca had 6 O at 2.28 to 2.62 Å. At a charge of 0 the defect has the localised electron. 78% of its orbital is on one Zr, with 9% on one La nearby. The Zr's 6 bonds to O, of 2.05 to 2.17 Å, lengthen by between 0.03 and 0.14 Å.", "These energies put the crystal 9 meV per atom above its competing phases of other formulas, which is within the functional's error, so it is taken as level with them, which narrows the chemical potentials' range or fixes them.", "At a charge of 0 the defect can capture a hole from the valence-band top, which frees 5.12 eV. The atoms then move, by 2.7 amu^½ Å in mass-weighted distance, and give 1.20 eV to phonons, so the emission peaks at 3.93 eV. Of that relaxation, 0.39 eV is the correction for the cell's size, mostly for the ions' polarisation beyond it. The motion and its forces are only those within the cell. By the forces that set off that motion, the phonons' mean energy is 81 meV, and so the Huang–Rhys factor is 15. That makes the band 0.73 eV wide at half its height in the cold, and 0.76 eV at 300 K. The two states' parabolas cross 3.2 eV up, which is the classical barrier to capture without light. Any error in HSE06's gap passes into these energies. Stiff modes rule the phonons' mean energy, so the Huang–Rhys factor is a lower bound. The hole is taken from its band's edge, though by this method it first traps itself in this crystal, by 0.98 eV, which would lower the zero-phonon line by as much. In our tests in GaN, this method's emission peaks were 0.15 to 0.9 eV too low.", "Where La has a partly filled d or f shell, its levels are less sure, since r²SCAN misplaces such a shell. At a charge of −1 the extra electrons spread widely from each of the search's usual starting structures that settled in PBEsol, whose conduction band lies too low. So four distorted starting structures were relaxed again at a k-point where that band lies 0.09 eV higher. None gave a settled structure with those electrons localised in the gap. A DX centre isn't ruled out.", "By this method an electron also traps itself in the perfect crystal, by 0.90 eV, so no more than the rest of its depth binds it to the defect.", "O₂ is taken as no richer than at 1000 K and 1 bar, and all else is at 0 K. With the Fermi level less than 3.93 eV above the valence-band top its energy is below zero, so it would form until it had pushed the Fermi level back.", "Only the nearest neighbours are listed, so longer bonds may be left out. HSE06 often makes so wide a gap too narrow, by a few tenths of an eV or, in the widest, by over 2 eV, so levels may lie further from one edge or both than is given, and one just inside the true gap may be missed. The edges' error also passes into the formation energies of charged states, and of those with a shallow or localised carrier."]}, "run_times": {"this_property": ["Our DFT code, r²SCAN single point (11 atoms, 75 k-points): 9 s on 4 vCPUs (AMD EPYC).", "Our DFT code, HSE06 single point with band energies (11 atoms, 36 k-points, bands at 3 k-points): 34 s on 16 vCPUs (AMD EPYC).", "Our DFT code, r²SCAN single point with band energies (11 atoms, 144 k-points, bands at 4 k-points): 11 s on 4 vCPUs (AMD EPYC).", "Our DFT code, r²SCAN DFPT Γ-point phonons, permittivity and Born charges with their ground state (11 atoms, 75 k-points, further k-points of its own for the field's response): 24 s on 16 vCPUs (AMD EPYC).", "pydefect, finite-size charge corrections, 17 runs: 2 to 4 s each on 4 vCPUs (AMD EPYC), summing to 41 s.", "Its runs, timed or not, include those on the perfect crystal, and any on an element, but not those behind its hull of competing phases."]}}